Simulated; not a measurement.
{"formula": "GaAlP2", "space_group": "R3m", "property": "band gap under pressure", "method": {"name": "r²SCAN, from cells of slightly less and more volume with the shape and atoms relaxed, at 0 K", "program": "dft", "known_error": "In our tests of r²SCAN on nine mostly stiff crystals without moments, the gap's dE/d ln V was on average 1.0 eV from the measured one and its dE/dP 7 meV per GPa, though a soft crystal's error per GPa can be many times that."}, "notes": ["The remaining notes are on the crystal's structure and ground state.", "The gap in r²SCAN is typically 20 to 30% too narrow, by our tests."], "structure": {"cell": {"a": 3.866, "c": 18.937}, "sites": [["Ga", "3a", 0, 0, 0], ["Al", "3a", 0, 0, 0.4997], ["P", "3a", 0, 0, 0.125], ["P", "3a", 0, 0, 0.6249]], "relaxed_in": "r²SCAN", "starting_structure": "a guess, made by putting other elements into another crystal's structure, and relaxing or resizing it with learned potentials"}, "values": {"gap_slope_with_pressure_meV_per_GPa": -16.9, "gap_slope_with_log_volume_eV": 1.5, "least_direct_gap_slope_with_log_volume_eV": -5.24, "hydrostatic_bulk_modulus_GPa": 89.1}, "ground_state": {"method": "r²SCAN", "program": "dft", "energy_above_hull_meV_per_atom": 3, "band_gap_eV": 1.88, "magnetic_order": "none"}, "notes_on_the_results": {"notes": ["With 2% less and more volume (steps of 0.02 in ln V), and the shape and atoms relaxed, the pressure changes by +1.86 and −1.71 GPa, which is a bulk modulus of 89.1 GPa. Each 1% of volume changes a by 0.34% and c by 0.33%.", "The r²SCAN gap changes by −32 meV when squeezed and by +28 meV when stretched, so dE/d ln V is 1.50 eV and dE/dP is −16.9 meV per GPa.", "The least direct gap changes by +103 meV when squeezed and by −106 meV when stretched, so its dE/d ln V is −5.24 eV and its dE/dP is 58.8 meV per GPa."]}, "run_times": {"this_property": ["r²SCAN relaxation in a fixed cell, 5 runs (4 atoms, 500 k-points): from 7 s (2 steps) to 12 s (4 steps) on 4 vCPUs (AMD EPYC), summing to 45 s.", "r²SCAN single point with band energies, 3 runs (4 atoms, 108 k-points, bands at 36 k-points): 2 to 4 s each on 4 vCPUs (AMD EPYC), summing to 8 s.", "Together these used 3.5 vCPU-minutes."]}}